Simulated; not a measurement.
{"formula": "YPS", "space_group": "Pnma", "property": "self-trapping of a carrier as a small polaron", "of": {"carrier": "hole"}, "method": {"name": "r²SCAN supercell at one k-point, searched from several distortions in PBEsol, with the carrier's self-interaction avoided by taking its energy from an orbital of the distorted, neutral cell and its forces from a run with a twentieth of it, and corrected for the cell's size", "program": "VASP 6.6.1, with our DFT code for the permittivities, and pydefect 0.10.1 for the correction", "known_error": "In 34 cases in oxides and halides, of which only three were free holes, it agreed with measurement on whether a carrier traps itself."}, "values": {"trapping_energy_eV": null}, "structure": {"cell": {"a": 5.378, "b": 5.335, "c": 16.744}, "sites": [["Y", "4c", 0.0124, 0.25, 0.147], ["Y", "4c", 0.4855, 0.25, 0.8619], ["P", "8d", 0.2043, 0.5386, 0.9972], ["S", "4c", 0.0089, 0.25, 0.3162], ["S", "4c", 0.4867, 0.25, 0.6888]], "relaxed_in": "r²SCAN", "starting_structure": "a calculated one from the Materials Project"}, "ground_state": {"method": "r²SCAN", "program": "our DFT code", "energy_above_hull_meV_per_atom": 0, "magnetic_order": "none"}, "notes_on_the_results": {"notes": ["The supercell has 96 atoms, and its images lie 10.8 Å apart. In that cell, at one mean-value k-point, away from Γ, VASP relaxed five starting distortions with PBEsol, in which none gave a state that counts as trapped, and then the likeliest of them with r²SCAN. In r²SCAN, at that k-point, the undistorted cell's highest filled orbital is 47% on P, 42% on Y and 11% on S, counting only what lies within spheres about the atoms. The hole's level is the energy of the highest filled orbital of the distorted, neutral cell.", "Self-trapping energy: not settled, since the hole keeps mostly to one part of the cell, but no two atoms hold a fifth of its orbital, which is the least that counts as localised here.", "No starting structure that finished left the hole localised.", "The remaining notes are on the crystal's structure and ground state.", "At its size, the gap in r²SCAN is typically 20 to 40% too narrow, by our tests, and can be under half the real one."]}, "run_times": {"this_property": ["Our DFT code, r²SCAN single point (24 atoms, 18 k-points): 8 s on 4 vCPUs (AMD EPYC 9R45).", "Our DFT code, r²SCAN DFPT permittivity and Born charges with their ground state (24 atoms, 18 k-points): 3.3 min on 16 vCPUs (Intel Xeon).", "Our DFT code, r²SCAN DFPT Γ-point phonons with their ground state (24 atoms, 18 k-points): 28 min on 16 vCPUs (Intel Xeon).", "pydefect, finite-size charge corrections, 3 runs: 4 s each on 4 vCPUs (AMD EPYC), summing to 12 s."]}}